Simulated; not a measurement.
{"formula": "Nb3Ge", "space_group": "Pm-3n", "property": "relaxed structure and ground state", "method": {"name": "r²SCANh", "program": "dft", "in_general": "The crystal is relaxed with density functional theory in a plane-wave PAW code, using r²SCANh, a hybrid of r²SCAN with a tenth of exact exchange, with spin. DFT starts from a learned potential's guess (PET-MAD or PET-OMat) where that lies near the starting structure, and from the starting structure too where the guess goes far. A few collinear magnetic orders are tried wherever a moment survives, and the relaxation keeps the starting symmetry unless such an order lowers it. All this is at 0 K, for perfectly ordered crystals, without zero-point energy, spin–orbit coupling, a Hubbard U or long-range dispersion forces. Here r²SCAN relaxes each crystal first and searches its magnetic orders. r²SCANh then relaxes it again on a coarser k-mesh, and its energy is corrected to the usual mesh by the change that r²SCAN shows between the two. That leaves an error of about 2 meV per atom in an insulator, and up to 20 in a metal. Where both functionals give a crystal no moments and a gap of over 0.15 eV, and r²SCAN shows that the coarser mesh displaces its structure, that is corrected in the same way."}, "notes": ["r²SCANh began from r²SCAN's result, and ran on a coarser k-mesh. Its energy is corrected to the usual mesh by the change that r²SCAN shows between the two, which in a metal leaves it uncertain by 5 to 20 meV per atom."], "values": {"volume_Å3_per_atom": 16.94, "density_g_per_cm3": 8.61, "formation_energy_eV_per_atom": -0.375, "band_gap_eV": 0.0, "magnetic_order": "ferromagnetic", "net_spin_moment_μB_per_formula_unit": 0.71, "largest_atomic_spin_moment_μB": 0.12}, "structure": {"cell": {"a": 5.137}, "sites": [["Nb", "6c", 0.25, 0, 0.5], ["Ge", "2a", 0, 0, 0]], "relaxed_in": "r²SCANh", "starting_structure": "a calculated one from the Materials Project", "before_relaxation": {"space_group": "Pm-3n", "cell": {"a": 5.172}, "sites": [["Nb", "6c", 0.25, 0, 0.5], ["Ge", "2a", 0, 0, 0]]}}, "notes_on_the_results": {"notes": ["Relaxed Nb₃Ge: space group Pm-3n, 8 atoms in the primitive cell, 16.94 Å³ per atom, 8.61 g/cm³", "Neighbours: Nb has 10 Nb (2 at 2.57 and 8 at 3.15 Å) and 4 Ge at 2.87 Å. Ge has 12 Nb at 2.87 Å [icosahedron].", "Formation energy: −0.375 eV per atom, from bcc Nb (space group Im-3m) and Ge (space group Fd-3m).", "Magnetism: ferromagnetic, with a net moment of 0.71 μB per formula unit (μ₀M = 0.122 T). The moments within atomic spheres, whose radii are about 0.4 of each atom's shortest bond and so grow with it, are Nb 0.12 μB. This order is the lowest that a search in r²SCAN found from seven collinear starts. In r²SCAN itself, the best order with opposed spins lies 1.5 meV per Nb above parallel spins.", "r²SCAN had relaxed the crystal to 17.04 Å³ per atom.", "Band gap (r²SCANh): none, so it is a metal."]}, "run_times": {"this_calculation": ["r²SCAN single point, 12 runs: from 5 s (8 atoms, 5×5×5 k-mesh) to 34 s (16 atoms, 128 k-points, spin-polarised, light settings) on 4 vCPUs (Intel Xeon), summing to 2.9 min.", "r²SCAN single point, 2 runs (16 atoms, 128 k-points, spin-polarised, light settings): 6 to 9 s each on 16 vCPUs.", "r²SCAN relaxation (8 atoms, 7×7×7 k-mesh, spin-polarised, 4 steps): 6 s on 16 vCPUs (AMD EPYC).", "r²SCANh single point, 2 runs (8 atoms, 5×5×5 k-mesh): 15 s and 36 s (spin-polarised) on 16 vCPUs (AMD EPYC).", "r²SCANh relaxation, 2 runs (8 atoms, 5×5×5 k-mesh, 4 steps): 82 s and 89 s (spin-polarised) on 16 vCPUs.", "Together these used 76 vCPU-minutes."]}}